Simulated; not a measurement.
{"material": "amorphous Si₀.₈Ga₀.₂O₁.₉ on GaN", "family": "amorphous insulators on GaN and silicon carbide", "design": {"channel": "GaN", "host": "Si", "guest": "Ga", "share": 0.2, "nitrogen": 0}, "what": "band alignment of amorphous Si₀.₈Ga₀.₂O₁.₉ on GaN(0001)", "method": "The line-up is the mean of 10 stacks in r²SCAN, and the insulator's edges are the median of 6 vibrating cells in dielectric-dependent PBE0. All were quenched with the learned potential PET-MAD. The channel's edges are HSE06's, with spin–orbit coupling. The code is our DFT code, but for the channel's lattice and spin–orbit shift and the permittivity, which are VASP's. The interfaces are abrupt, with no interlayer. A stack has a gap if r²SCAN gives it over 0.3 eV at its one k-point. The others are averaged in, and the barriers are unsound if they are the majority. The optical permittivity is from r²SCAN in VASP.", "check_against_measurements": {"summary": "Barriers for holes were compared with 18 photoemission values from three groups, mostly of simple oxides on GaN. A change of insulator within one group's values was 0.63 eV off, against 1.03 eV for predicting no change, but among the metal oxides alone it was hardly better than predicting no change. Barriers for electrons failed the same check (1.6 eV off, no better than no change), and oxynitrides, the interface's own dipole and the other properties are unchecked.", "properties": {"barrier for holes": {"bar": "missed, with an error in a change of 0.63 eV, where 0.5 was allowed and predicting no change gives 1.03", "least_change_taken_as_resolved": "0.65 eV"}}, "failed": {"barrier for electrons": "an error in a change of 1.63 eV, against a bar of 0.50 and 1.60 for predicting no change"}}, "known_limit": "Against 12 measured cases on GaN and SiC, ten of this method's conduction edges were within about 0.8 eV, as often high as low. MgO's was about 3 eV too low, and that of an oxide of Al and Ti 1.5 eV too high. So a change in the barrier for electrons between insulators was no better than predicting none.", "caveats": ["By our own rule, a cell is partly crystallised if its cations' strongest Bragg peak is over half a perfect crystal's. Glassy ones have 0.15 to 0.4 of it, and some lie between.", "The hybrid's gaps of these glasses can miss those of real films by about 2 eV either way. Silica's is 9.9 eV against a measured 8.9 (Afanas'ev and Stesmans, 2000), and MgO's barriers on GaN are 2.3 eV for holes and 0.1 for electrons, against a measured 1.2 and 2.8 (Supardan and colleagues, 2019)."], "against_photoemission": "This very pair wasn't compared. In the check's SiO₂ on GaN, the barrier for holes is within 0.1 eV of the median of 2 series of measurements (whose values span 1.2 eV). This design may miss by another amount.", "percent_of_stacks_with_a_gap": 100.0, "channel_gap_ev": 3.154, "values": {"electron_barrier_ev": 2.842, "hole_barrier_ev": 2.224, "insulator_gap_ev": 8.22, "density_g_cm3": 2.54, "optical_permittivity": 2.227}, "standard_errors_of_sampling": {"electron_barrier_ev": 0.292, "hole_barrier_ev": 0.211, "insulator_gap_ev": 0.236, "density_g_cm3": 0.021, "optical_permittivity": 0.011}, "partly_crystallised_but_counted_with_the_rest": {"stacks": "0 of 10", "cells_of_the_glass": "0 of 6"}, "definitions": "The barrier for holes is the channel's valence edge less the insulator's, and that for electrons is the insulator's conduction edge less the channel's. By our own rule, the glass's valence edge passes over one filled level for every 20 anions, which in oxides usually puts it 0.2 to 0.7 eV under the highest, and with nitrogen can put it further. Its conduction edge passes over up to as many empty levels that are spread over fewer than ten atoms.", "run_times": ["r²SCAN and HSE06 on the channel's crystal in our DFT code (4 atoms): 11 s on 16 vCPUs (Intel Xeon).", "melt, quench and vibrations of the glass with PET-MAD, 6 runs (116 atoms): 928 to 2,333 s each on 4 vCPUs (AMD EPYC, Intel Xeon).", "r²SCAN relaxation of the glass in our DFT code, 6 runs (116 atoms): 116 to 770 s each on 16 vCPUs (AMD EPYC, Intel Xeon).", "levels of the glass in our DFT code, once with HSE06 and twice with dielectric-dependent PBE0, 6 runs (116 atoms): 387 to 1,150 s each on 16 vCPUs (AMD EPYC, Intel Xeon).", "melt and quench of the insulator on the channel with PET-MAD, 10 runs (293 atoms): 918 to 1,964 s each on 16 vCPUs (AMD EPYC, Intel Xeon).", "r²SCAN relaxation of the stack in our DFT code, 10 runs (383 atoms): 296 to 545 s each on 16 vCPUs (AMD EPYC, Intel Xeon)."]}